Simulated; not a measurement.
{"formula": "RbKS", "space_group": "Pnma", "property": "point defect", "of": {"defect": "Cl on S's site"}, "method": {"name": "r²SCAN+rVV10 supercell at one k-point, searched from several starting structures in PBEsol, corrected for its size, and set against HSE06's band edges", "program": "VASP 6.6.1, with our DFT code for the band edges and the permittivity, and pydefect 0.10.1 for the correction"}, "notes": ["Charges from +1 to −1 were calculated, in a supercell of 48 atoms whose images lie 12.4 Å apart. There, at one mean-value k-point, away from Γ, VASP relaxed ten defect structures with PBEsol, and then, with r²SCAN+rVV10, the best at each charge that the defect held. A relaxation stops, often at its first step in the second functional, once it is predicted to gain under 4 meV more in the first or 8 meV in the second, and that gain is counted. One that runs out of steps may have up to 50 meV left. The size correction (after Kumagai and Oba) uses a static permittivity of 7.3 to 8.0 by axis.", "The remaining notes are on the crystal's structure and ground state.", "The gap in r²SCAN+rVV10 is typically 20 to 30% too narrow, by our tests."], "caution": "Some of these results are doubtful; see the notes after them.", "structure": {"cell": {"a": 8.135, "b": 4.977, "c": 9.38}, "sites": [["Rb", "4c", 0.0209, 0.25, 0.1821], ["K", "4c", 0.1502, 0.25, 0.576], ["S", "4c", 0.2635, 0.25, 0.8923]], "relaxed_in": "r²SCAN+rVV10", "starting_structure": "a calculated one from the Materials Project"}, "values": {"host_band_gap_eV": 3.41, "stable_charges": [1, 0], "transition_levels": [{"charges": "+1/0", "above_valence_band_eV": 3.33, "below_conduction_band_eV": 0.08, "kind": "shallow donor"}], "formation_energy_with_fermi_level_at_valence_band_top_eV": {"+1": -2.04, "0": 1.3}, "formation_energy_with_fermi_level_in_mid_gap_eV": -0.33, "growth_for_these_energies": {"favours_the_defect": "most", "chemical_potentials_from_elements_at_0_K_eV": {"Cl": -4.56, "S": -3.8}, "in_equilibrium_with": ["elemental Rb", "solid KCl from the Materials Project"]}}, "ground_state": {"method": "r²SCAN+rVV10", "program": "our DFT code", "energy_above_hull_meV_per_atom": 0, "magnetic_order": "none"}, "notes_on_the_results": {"notes": ["Aligned by the mean electrostatic potential, HSE06's valence-band top lies 0.42 eV below r²SCAN+rVV10's, and its conduction-band bottom 0.11 eV above r²SCAN+rVV10's, whose gap is 2.88 eV with the supercell's settings. Unless it is said below, a deep level stays put while those edges move, so its depth changes by that edge's shift.", "The level (+1/0) is shallow: no deeper state of its electron was found by a search that began in PBEsol, and a hydrogen-like model with a calculated band mass of 0.32 free-electron masses binds it by roughly 0.075 eV.", "At a charge of +1, it has 4 K at 3.13 to 3.25 Å and 5 Rb at 3.46 to 3.78 Å, where S had 4 K at 3.11 to 3.16 Å and 5 Rb at 3.36 to 3.63 Å.", "At a charge of −1 the extra electrons spread widely from each of the search's usual starting structures that settled in PBEsol, whose conduction band lies too low. So four distorted starting structures were relaxed again at a k-point where that band lies 0.79 eV higher. None gave a settled structure with those electrons localised in the gap. A DX centre isn't ruled out.", "Cl₂ is taken as no richer than at 1000 K and 1 bar, and all else is at 0 K. With the Fermi level less than 2.04 eV above the valence-band top its energy is below zero, so it would form until it had pushed the Fermi level back.", "Only the nearest neighbours are listed, so longer bonds may be left out. HSE06 often makes so wide a gap too narrow, by a few tenths of an eV or, in the widest, by over 2 eV, so levels may lie further from one edge or both than is given, and one just inside the true gap may be missed. The edges' error also passes into the formation energies of charged states, and of those with a shallow or localised carrier.", "The remaining notes are on the crystal's structure and ground state.", "Learned potentials relaxed some other structures of this formula and put them higher, and DFT didn't calculate them, so one may still be lower."], "on_the_method": {"known_error": "Twenty donors' levels were 0.15 eV from measured ones on average, but the seven deeper than 0.1 eV were 0.4 off and the worst 1.4; formation energies were 0.5 eV off for Schottky and Frenkel pairs, nearly all in halides, and a like calculation of neutral oxygen vacancies was 0.8 eV off."}}, "run_times": {"this_property": ["Our DFT code, r²SCAN single point, 2 runs (12 atoms): 12 s (24 k-points) and 26 s (108 k-points) on 4 vCPUs (AMD EPYC).", "Our DFT code, r²SCAN single point with band energies (12 atoms, 24 k-points, bands at 54 k-points): 8 s on 16 vCPUs (AMD EPYC).", "Our DFT code, r²SCAN single point with band energies (12 atoms, 24 k-points, bands at 4 k-points): 13 s on 4 vCPUs (AMD EPYC).", "Our DFT code, HSE06 single point (12 atoms, 45 k-points): 69 s on 16 vCPUs (AMD EPYC).", "Our DFT code, r²SCAN single point with band energies (12 atoms, 54 k-points, bands at 4 k-points): 10 s on 4 vCPUs (AMD EPYC).", "Our DFT code, r²SCAN DFPT Γ-point phonons, permittivity and Born charges with their ground state (12 atoms, 54 k-points, further k-points of its own for the field's response): 37 s on 16 vCPUs (AMD EPYC).", "pydefect, finite-size charge corrections, 9 runs: 2 to 3 s each on 4 vCPUs (AMD EPYC), summing to 21 s.", "Its runs, timed or not, include those on the perfect crystal, and any on an element, but not those behind its hull of competing phases."]}}